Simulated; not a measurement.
{"material": "amorphous Y₀.₇Nb₀.₃O₁.₈ on 4H-SiC", "family": "amorphous insulators on GaN and silicon carbide", "design": {"channel": "4H-SiC", "host": "Y", "guest": "Nb", "share": 0.3, "nitrogen": 0}, "what": "one periodic stack of amorphous Y₀.₇Nb₀.₃O₁.₈ and 4H-SiC(0001), with two interfaces", "formula": "Nb10Y24C120H24O73Si120", "method": "Quenched from the melt with the learned potential PET-MAD, and partly relaxed in r²SCAN with the channel's inner planes held. The barriers use this stack's line-up, HSE06 edges for the channel, and dielectric-dependent PBE0 edges for the vibrating glass. The channel is two mirrored halves, whose backs are capped with hydrogen and face each other across a gap.", "check_against_measurements": {"summary": "Barriers for holes were compared with 18 photoemission values from three groups, mostly of simple oxides on GaN. A change of insulator within one group's values was 0.63 eV off, against 1.03 eV for predicting no change, but among the metal oxides alone it was hardly better than predicting no change. Barriers for electrons failed the same check (1.6 eV off, no better than no change), and oxynitrides, the interface's own dipole and the other properties are unchecked.", "properties": {"barrier for holes": {"bar": "missed, with an error in a change of 0.63 eV, where 0.5 was allowed and predicting no change gives 1.03", "least_change_taken_as_resolved": "0.65 eV"}}, "failed": {"barrier for electrons": "an error in a change of 1.63 eV, against a bar of 0.50 and 1.60 for predicting no change"}}, "known_limit": "Against 12 measured cases on GaN and SiC, ten of this method's conduction edges were within about 0.8 eV, as often high as low. MgO's was about 3 eV too low, and that of an oxide of Al and Ti 1.5 eV too high. So a change in the barrier for electrons between insulators was no better than predicting none.", "caveats": ["By our own rule, a cell is partly crystallised if its cations' strongest Bragg peak is over half a perfect crystal's. Glassy ones have 0.15 to 0.4 of it, and some lie between.", "The hybrid's gaps of these glasses can miss those of real films by about 2 eV either way. Silica's is 9.9 eV against a measured 8.9 (Afanas'ev and Stesmans, 2000), and MgO's barriers on GaN are 2.3 eV for holes and 0.1 for electrons, against a measured 1.2 and 2.8 (Supardan and colleagues, 2019)."], "quench_ps": 13.8, "partly_crystallised": false, "strongest_bragg_peak_of_the_cations": 0.433, "barriers_ev": {"electrons": -0.031, "holes": 2.31}, "r2scan_gap_at_one_k_point_ev": 1.821, "largest_force_left_ev_angstrom": 0.101, "structure_from_learned_potential": {"lattice_angstrom": [[9.228, 5.328, 0.0], [-9.228, 5.328, 0.0], [0.0, 0.0, 44.966]], "sites_fractional": [["Si", 0.0002, 0.5039, 0.6098], ["Si", 0.1677, 0.8342, 0.6102], ["Si", 0.005, 0.0053, 0.6108], ["Si", 0.1681, 0.3385, 0.6089], ["Si", 0.3389, 0.6647, 0.6101], ["Si", 0.3401, 0.1654, 0.6097], ["Si", 0.5033, 0.4992, 0.6081], ["Si", 0.6695, 0.8328, 0.6109], ["Si", 0.5016, 0.9972, 0.6083], ["Si", 0.6667, 0.3284, 0.6086], ["Si", 0.8358, 0.6678, 0.6091], ["Si", 0.8387, 0.1714, 0.6103], ["C", 0.1709, 0.668, 0.5965], ["C", 0.3351, 0.9986, 0.5952], ["C", 0.1719, 0.1697, 0.5966], ["C", 0.3368, 0.5003, 0.5949], ["C", 0.5034, 0.8318, 0.5958], ["C", 0.5025, 0.332, 0.5951], ["C", 0.6694, 0.6681, 0.5955], ["C", 0.8362, 0.0015, 0.5969], ["C", 0.669, 0.1644, 0.5952], ["C", 0.8323, 0.4992, 0.5955], ["C", 0.0022, 0.8364, 0.596], ["C", 0.0014, 0.3371, 0.5952], ["Si", 0.1676, 0.6669, 0.554], ["Si", 0.3332, 0.9996, 0.5534], ["Si", 0.1675, 0.1669, 0.554], ["Si", 0.3336, 0.5002, 0.5532], ["Si", 0.5006, 0.8329, 0.5536], ["Si", 0.5002, 0.333, 0.5532], ["Si", 0.6673, 0.6674, 0.5535], ["Si", 0.8337, 0.0, 0.5542], ["Si", 0.6673, 0.1663, 0.5533], ["Si", 0.833, 0.4998, 0.5535], ["Si", 0.0003, 0.8341, 0.5538], ["Si", 1.0, 0.334, 0.5535], ["C", 0.1667, 0.5, 0.5396], ["C", 0.3333, 0.8333, 0.5396], ["C", 0.1667, 1.0, 0.5396], ["C", 0.3333, 0.3333, 0.5396], ["C", 0.5, 0.6667, 0.5396], ["C", 0.5, 0.1667, 0.5396], ["C", 0.6667, 0.5, 0.5396], ["C", 0.8333, 0.8333, 0.5396], ["C", 0.6667, 1.0, 0.5396], ["C", 0.8333, 0.3333, 0.5396], ["C", 0.0, 0.6667, 0.5396], ["C", 0.0, 0.1667, 0.5396], ["Si", 0.1667, 0.5, 0.4975], ["Si", 0.3333, 0.8333, 0.4975], ["Si", 0.1667, 1.0, 0.4975], ["Si", 0.3333, 0.3333, 0.4975], ["Si", 0.5, 0.6667, 0.4975], ["Si", 0.5, 0.1667, 0.4975], ["Si", 0.6667, 0.5, 0.4975], ["Si", 0.8333, 0.8333, 0.4975], ["Si", 0.6667, 1.0, 0.4975], ["Si", 0.8333, 0.3333, 0.4975], ["Si", 0.0, 0.6667, 0.4975], ["Si", 0.0, 0.1667, 0.4975], ["C", 0.1667, 0.6667, 0.4834], ["C", 0.3333, 0.0, 0.4834], ["C", 0.1667, 0.1667, 0.4834], ["C", 0.3333, 0.5, 0.4834], ["C", 0.5, 0.8333, 0.4834], ["C", 0.5, 0.3333, 0.4834], ["C", 0.6667, 0.6667, 0.4834], ["C", 0.8333, 0.0, 0.4834], ["C", 0.6667, 0.1667, 0.4834], ["C", 0.8333, 0.5, 0.4834], ["C", 0.0, 0.8333, 0.4834], ["C", 0.0, 0.3333, 0.4834], ["Si", 0.1667, 0.6667, 0.4414], ["Si", 0.3333, 0.0, 0.4414], ["Si", 0.1667, 0.1667, 0.4414], ["Si", 0.3333, 0.5, 0.4414], ["Si", 0.5, 0.8333, 0.4414], ["Si", 0.5, 0.3333, 0.4414], ["Si", 0.6667, 0.6667, 0.4414], ["Si", 0.8333, 0.0, 0.4414], ["Si", 0.6667, 0.1667, 0.4414], ["Si", 0.8333, 0.5, 0.4414], ["Si", 0.0, 0.8333, 0.4414], ["Si", 0.0, 0.3333, 0.4414], ["C", 1.0, 0.5, 0.4276], ["C", 0.1667, 0.8333, 0.4276], ["C", 0.0, 0.0, 0.4276], ["C", 0.1667, 0.3333, 0.4276], ["C", 0.3333, 0.6667, 0.4276], ["C", 0.3333, 0.1667, 0.4276], ["C", 0.5, 0.5, 0.4276], ["C", 0.6667, 0.8333, 0.4276], ["C", 0.5, 1.0, 0.4276], ["C", 0.6667, 0.3333, 0.4276], ["C", 0.8333, 0.6667, 0.4276], ["C", 0.8333, 0.1667, 0.4276], ["Si", 1.0, 0.5, 0.3855], ["Si", 0.1667, 0.8333, 0.3855], ["Si", 0.0, 0.0, 0.3855], ["Si", 0.1667, 0.3333, 0.3855], ["Si", 0.3333, 0.6667, 0.3855], ["Si", 0.3333, 0.1667, 0.3855], ["Si", 0.5, 0.5, 0.3855], ["Si", 0.6667, 0.8333, 0.3855], ["Si", 0.5, 1.0, 0.3855], ["Si", 0.6667, 0.3333, 0.3855], ["Si", 0.8333, 0.6667, 0.3855], ["Si", 0.8333, 0.1667, 0.3855], ["C", 0.1667, 0.6667, 0.3714], ["C", 0.3333, 0.0, 0.3714], ["C", 0.1667, 0.1667, 0.3714], ["C", 0.3333, 0.5, 0.3714], ["C", 0.5, 0.8333, 0.3714], ["C", 0.5, 0.3333, 0.3714], ["C", 0.6667, 0.6667, 0.3714], ["C", 0.8333, 0.0, 0.3714], ["C", 0.6667, 0.1667, 0.3714], ["C", 0.8333, 0.5, 0.3714], ["C", 0.0, 0.8333, 0.3714], ["C", 0.0, 0.3333, 0.3714], ["H", 0.1667, 0.6667, 0.3476], ["H", 0.3333, 0.0, 0.3476], ["H", 0.1667, 0.1667, 0.3476], ["H", 0.3333, 0.5, 0.3476], ["H", 0.5, 0.8333, 0.3476], ["H", 0.5, 0.3333, 0.3476], ["H", 0.6667, 0.6667, 0.3476], ["H", 0.8333, 0.0, 0.3476], ["H", 0.6667, 0.1667, 0.3476], ["H", 0.8333, 0.5, 0.3476], ["H", 0.0, 0.8333, 0.3476], ["H", 0.0, 0.3333, 0.3476], ["Si", 0.0013, 0.506, 0.9982], ["Si", 0.1656, 0.8375, 0.9994], ["Si", 0.9986, 0.002, 0.0007], ["Si", 0.1629, 0.3361, 0.0], ["Si", 0.3326, 0.669, 0.999], ["Si", 0.3289, 0.1705, 0.9988], ["Si", 0.4993, 0.5052, 0.0008], ["Si", 0.6672, 0.8396, 0.0009], ["Si", 0.5012, 0.0045, 0.9984], ["Si", 0.6667, 0.3392, 0.9993], ["Si", 0.8294, 0.6691, 0.9996], ["Si", 0.8359, 0.1729, 0.9995], ["C", 0.1673, 0.6715, 0.0132], ["C", 0.3339, 0.0046, 0.0126], ["C", 0.1645, 0.1687, 0.0141], ["C", 0.3324, 0.5031, 0.014], ["C", 0.4994, 0.8377, 0.0133], ["C", 0.4977, 0.3361, 0.0131], ["C", 0.6658, 0.6712, 0.0143], ["C", 0.8337, 0.0043, 0.0141], ["C", 0.6658, 0.1705, 0.0129], ["C", 0.8332, 0.5043, 0.0133], ["C", 0.9981, 0.8341, 0.0136], ["C", 0.999, 0.3392, 0.0139], ["Si", 0.1666, 0.6673, 0.0554], ["Si", 0.3337, 0.0008, 0.0554], ["Si", 0.1664, 0.167, 0.0559], ["Si", 0.3331, 0.5006, 0.0559], ["Si", 0.4997, 0.8343, 0.0557], ["Si", 0.4993, 0.3334, 0.0556], ["Si", 0.6666, 0.6674, 0.0562], ["Si", 0.8336, 0.0009, 0.056], ["Si", 0.6664, 0.1672, 0.0554], ["Si", 0.8336, 0.5007, 0.0555], ["Si", 0.9996, 0.8329, 0.0558], ["Si", 0.9997, 0.3346, 0.0557], ["C", 0.1667, 0.5, 0.0699], ["C", 0.3333, 0.8333, 0.0699], ["C", 0.1667, 1.0, 0.0699], ["C", 0.3333, 0.3333, 0.0699], ["C", 0.5, 0.6667, 0.0699], ["C", 0.5, 0.1667, 0.0699], ["C", 0.6667, 0.5, 0.0699], ["C", 0.8333, 0.8333, 0.0699], ["C", 0.6667, 1.0, 0.0699], ["C", 0.8333, 0.3333, 0.0699], ["C", 0.0, 0.6667, 0.0699], ["C", 0.0, 0.1667, 0.0699], ["Si", 0.1667, 0.5, 0.112], ["Si", 0.3333, 0.8333, 0.112], ["Si", 0.1667, 1.0, 0.112], ["Si", 0.3333, 0.3333, 0.112], ["Si", 0.5, 0.6667, 0.112], ["Si", 0.5, 0.1667, 0.112], ["Si", 0.6667, 0.5, 0.112], ["Si", 0.8333, 0.8333, 0.112], ["Si", 0.6667, 1.0, 0.112], ["Si", 0.8333, 0.3333, 0.112], ["Si", 0.0, 0.6667, 0.112], ["Si", 0.0, 0.1667, 0.112], ["C", 0.1667, 0.6667, 0.126], ["C", 0.3333, 0.0, 0.126], ["C", 0.1667, 0.1667, 0.126], ["C", 0.3333, 0.5, 0.126], ["C", 0.5, 0.8333, 0.126], ["C", 0.5, 0.3333, 0.126], ["C", 0.6667, 0.6667, 0.126], ["C", 0.8333, 0.0, 0.126], ["C", 0.6667, 0.1667, 0.126], ["C", 0.8333, 0.5, 0.126], ["C", 0.0, 0.8333, 0.126], ["C", 0.0, 0.3333, 0.126], ["Si", 0.1667, 0.6667, 0.168], ["Si", 0.3333, 0.0, 0.168], ["Si", 0.1667, 0.1667, 0.168], ["Si", 0.3333, 0.5, 0.168], ["Si", 0.5, 0.8333, 0.168], ["Si", 0.5, 0.3333, 0.168], ["Si", 0.6667, 0.6667, 0.168], ["Si", 0.8333, 0.0, 0.168], ["Si", 0.6667, 0.1667, 0.168], ["Si", 0.8333, 0.5, 0.168], ["Si", 0.0, 0.8333, 0.168], ["Si", 0.0, 0.3333, 0.168], ["C", 1.0, 0.5, 0.1819], ["C", 0.1667, 0.8333, 0.1819], ["C", 0.0, 0.0, 0.1819], ["C", 0.1667, 0.3333, 0.1819], ["C", 0.3333, 0.6667, 0.1819], ["C", 0.3333, 0.1667, 0.1819], ["C", 0.5, 0.5, 0.1819], ["C", 0.6667, 0.8333, 0.1819], ["C", 0.5, 1.0, 0.1819], ["C", 0.6667, 0.3333, 0.1819], ["C", 0.8333, 0.6667, 0.1819], ["C", 0.8333, 0.1667, 0.1819], ["Si", 1.0, 0.5, 0.224], ["Si", 0.1667, 0.8333, 0.224], ["Si", 0.0, 0.0, 0.224], ["Si", 0.1667, 0.3333, 0.224], ["Si", 0.3333, 0.6667, 0.224], ["Si", 0.3333, 0.1667, 0.224], ["Si", 0.5, 0.5, 0.224], ["Si", 0.6667, 0.8333, 0.224], ["Si", 0.5, 1.0, 0.224], ["Si", 0.6667, 0.3333, 0.224], ["Si", 0.8333, 0.6667, 0.224], ["Si", 0.8333, 0.1667, 0.224], ["C", 0.1667, 0.6667, 0.238], ["C", 0.3333, 0.0, 0.238], ["C", 0.1667, 0.1667, 0.238], ["C", 0.3333, 0.5, 0.238], ["C", 0.5, 0.8333, 0.238], ["C", 0.5, 0.3333, 0.238], ["C", 0.6667, 0.6667, 0.238], ["C", 0.8333, 0.0, 0.238], ["C", 0.6667, 0.1667, 0.238], ["C", 0.8333, 0.5, 0.238], ["C", 0.0, 0.8333, 0.238], ["C", 0.0, 0.3333, 0.238], ["H", 0.1667, 0.6667, 0.2618], ["H", 0.3333, 0.0, 0.2618], ["H", 0.1667, 0.1667, 0.2618], ["H", 0.3333, 0.5, 0.2618], ["H", 0.5, 0.8333, 0.2618], ["H", 0.5, 0.3333, 0.2618], ["H", 0.6667, 0.6667, 0.2618], ["H", 0.8333, 0.0, 0.2618], ["H", 0.6667, 0.1667, 0.2618], ["H", 0.8333, 0.5, 0.2618], ["H", 0.0, 0.8333, 0.2618], ["H", 0.0, 0.3333, 0.2618], ["O", 0.0021, 0.5192, 0.9622], ["O", 0.3739, 0.4557, 0.6967], ["O", 0.5072, 0.5191, 0.9636], ["O", 0.0699, 0.2112, 0.8017], ["O", 0.4802, 0.7587, 0.7016], ["O", 0.8953, 0.1662, 0.7518], ["O", 0.5035, 0.0031, 0.9604], ["Y", 0.3536, 0.6227, 0.7452], ["Nb", 0.4539, 0.9687, 0.8617], ["O", 0.6545, 0.3079, 0.6453], ["Y", 0.2658, 0.1723, 0.8725], ["Y", 0.0178, 0.5906, 0.7377], ["Y", 0.5055, 0.1998, 0.9298], ["O", 0.0019, 0.9907, 0.9641], ["O", 0.5616, 0.8355, 0.7712], ["O", 0.6796, 0.3917, 0.8297], ["O", 0.1778, 0.5676, 0.7079], ["O", 0.6606, 0.1137, 0.6974], ["O", 0.3562, 0.1629, 0.6464], ["O", 0.9915, 0.5129, 0.6458], ["O", 0.0276, 0.2012, 0.6986], ["Y", 0.2764, 0.7691, 0.6792], ["O", 0.8805, 0.9232, 0.7108], ["Y", 0.2372, 0.9574, 0.7419], ["O", 0.3193, 0.1711, 0.9618], ["O", 0.0218, 0.8313, 0.9063], ["O", 0.2824, 0.5517, 0.7966], ["Y", 0.8449, 0.5032, 0.9314], ["Y", 0.7374, 0.7555, 0.7458], ["O", 0.859, 0.4139, 0.7071], ["Y", 0.7886, 0.0141, 0.6801], ["O", 0.7243, 0.2658, 0.9091], ["O", 0.6432, 0.3794, 0.7669], ["O", 0.8352, 0.1675, 0.9638], ["O", 0.1046, 0.9659, 0.8493], ["O", 0.1648, 0.35, 0.645], ["O", 0.3347, 0.6738, 0.9628], ["Y", 0.782, 0.332, 0.8626], ["O", 0.6677, 0.827, 0.6479], ["Nb", 0.2594, 0.3695, 0.8069], ["Nb", 0.8994, 0.2468, 0.7966], ["O", 0.1626, 0.836, 0.6463], ["O", 0.0144, 0.0187, 0.6479], ["O", 0.6494, 0.0866, 0.8481], ["O", 0.5192, 0.5701, 0.7499], ["O", 0.4302, 0.317, 0.9038], ["O", 0.504, 0.9437, 0.9012], ["O", 0.445, 0.1212, 0.7563], ["Y", 0.2384, 0.2383, 0.6742], ["O", 0.5084, 0.5007, 0.6444], ["O", 0.7776, 0.7563, 0.7939], ["Y", 0.701, 0.2411, 0.7416], ["O", 0.6657, 0.3487, 0.963], ["O", 0.7277, 0.849, 0.908], ["O", 0.3787, 0.3027, 0.7934], ["Y", 0.9647, 0.9422, 0.8106], ["O", 0.2853, 0.3636, 0.8469], ["Nb", 0.0634, 0.1577, 0.7399], ["Y", 0.3188, 0.3965, 0.9322], ["O", 0.4969, 0.9958, 0.6451], ["O", 0.2978, 0.0118, 0.9127], ["O", 0.8654, 0.6529, 0.7492], ["O", 0.547, 0.2983, 0.7003], ["Y", 0.3185, 0.8178, 0.9333], ["O", 0.8325, 0.7425, 0.8532], ["O", 0.1319, 0.146, 0.912], ["Y", 0.711, 0.0312, 0.9302], ["O", 0.5346, 0.796, 0.8397], ["O", 0.1689, 0.852, 0.9623], ["O", 0.0997, 0.7818, 0.7067], ["O", 0.6772, 0.6437, 0.6945], ["O", 0.4279, 0.1256, 0.8547], ["Y", 0.9793, 0.8389, 0.6774], ["O", 0.7098, 0.5905, 0.9087], ["O", 0.8086, 0.6654, 0.9626], ["O", 0.3552, 0.6611, 0.6467], ["Nb", 0.5072, 0.6259, 0.6776], ["O", 0.0635, 0.0037, 0.7643], ["Y", 0.4418, 0.3431, 0.7425], ["Nb", 0.1245, 0.9906, 0.933], ["O", 0.8402, 0.6683, 0.6456], ["O", 0.2228, 0.7481, 0.763], ["Nb", 0.6101, 0.93, 0.8068], ["O", 0.2122, 0.3432, 0.7521], ["Y", 0.7399, 0.4827, 0.6776], ["Y", 0.7983, 0.5622, 0.7961], ["O", 0.2256, 0.1419, 0.7181], ["O", 0.0195, 0.7017, 0.821], ["Nb", 0.0058, 0.7556, 0.8644], ["O", 0.6887, 0.1468, 0.7889], ["O", 0.9404, 0.5647, 0.8809], ["O", 0.6694, 0.8419, 0.9638], ["O", 0.8494, 0.1832, 0.6465], ["Nb", 0.6536, 0.6824, 0.9363], ["Y", 0.6228, 0.6969, 0.8712], ["Y", 0.0218, 0.3869, 0.6787], ["O", 0.4764, 0.6156, 0.9117], ["Nb", 0.5169, 0.1326, 0.6764], ["O", 0.8157, 0.0281, 0.8116], ["Y", 0.2306, 0.7218, 0.812], ["Y", 0.517, 0.2018, 0.8042], ["O", 0.3656, 0.993, 0.6977], ["O", 0.1621, 0.3371, 0.9646], ["O", 0.9213, 0.4106, 0.7744], ["O", 0.9469, 0.3412, 0.8321], ["O", 0.2558, 0.8012, 0.8605], ["O", 0.4286, 0.9441, 0.8127]]}, "structure_after_r2scan": {"lattice_angstrom": [[9.228, 5.328, 0.0], [-9.228, 5.328, 0.0], [0.0, 0.0, 44.966]], "sites_fractional": [["Si", 0.0047, 0.5045, 0.6101], ["Si", 0.1671, 0.833, 0.61], ["Si", 0.0019, 0.0017, 0.6108], ["Si", 0.1661, 0.3354, 0.6093], ["Si", 0.3389, 0.6629, 0.6093], ["Si", 0.3389, 0.1628, 0.6099], ["Si", 0.5019, 0.4956, 0.6085], ["Si", 0.667, 0.8293, 0.6106], ["Si", 0.5007, 0.9953, 0.6074], ["Si", 0.6663, 0.3261, 0.6094], ["Si", 0.8342, 0.6637, 0.6101], ["Si", 0.8358, 0.1677, 0.6097], ["C", 0.1722, 0.6682, 0.5961], ["C", 0.334, 0.9971, 0.5951], ["C", 0.1703, 0.1669, 0.5971], ["C", 0.3355, 0.4971, 0.5951], ["C", 0.5027, 0.8301, 0.5953], ["C", 0.5021, 0.3299, 0.5954], ["C", 0.6682, 0.6647, 0.5959], ["C", 0.8341, 0.9986, 0.5967], ["C", 0.668, 0.1631, 0.5951], ["C", 0.8337, 0.4971, 0.5964], ["C", 0.0, 0.8331, 0.5964], ["C", 0.0005, 0.335, 0.5954], ["Si", 0.168, 0.6671, 0.5538], ["Si", 0.333, 0.9994, 0.5533], ["Si", 0.1674, 0.1666, 0.5541], ["Si", 0.3335, 0.4995, 0.5533], ["Si", 0.5005, 0.8325, 0.5534], ["Si", 0.5002, 0.3326, 0.5534], ["Si", 0.6671, 0.6666, 0.5537], ["Si", 0.8332, 0.9994, 0.5541], ["Si", 0.6671, 0.1663, 0.5533], ["Si", 0.8331, 0.4992, 0.5539], ["Si", 0.9997, 0.8334, 0.554], ["Si", 0.9999, 0.3338, 0.5536], ["C", 0.1667, 0.5, 0.5396], ["C", 0.3333, 0.8333, 0.5396], ["C", 0.1667, 1.0, 0.5396], ["C", 0.3333, 0.3333, 0.5396], ["C", 0.5, 0.6667, 0.5396], ["C", 0.5, 0.1667, 0.5396], ["C", 0.6667, 0.5, 0.5396], ["C", 0.8333, 0.8333, 0.5396], ["C", 0.6667, 1.0, 0.5396], ["C", 0.8333, 0.3333, 0.5396], ["C", 0.0, 0.6667, 0.5396], ["C", 0.0, 0.1667, 0.5396], ["Si", 0.1667, 0.5, 0.4975], ["Si", 0.3333, 0.8333, 0.4975], ["Si", 0.1667, 1.0, 0.4975], ["Si", 0.3333, 0.3333, 0.4975], ["Si", 0.5, 0.6667, 0.4975], ["Si", 0.5, 0.1667, 0.4975], ["Si", 0.6667, 0.5, 0.4975], ["Si", 0.8333, 0.8333, 0.4975], ["Si", 0.6667, 1.0, 0.4975], ["Si", 0.8333, 0.3333, 0.4975], ["Si", 0.0, 0.6667, 0.4975], ["Si", 0.0, 0.1667, 0.4975], ["C", 0.1667, 0.6667, 0.4834], ["C", 0.3333, 0.0, 0.4834], ["C", 0.1667, 0.1667, 0.4834], ["C", 0.3333, 0.5, 0.4834], ["C", 0.5, 0.8333, 0.4834], ["C", 0.5, 0.3333, 0.4834], ["C", 0.6667, 0.6667, 0.4834], ["C", 0.8333, 0.0, 0.4834], ["C", 0.6667, 0.1667, 0.4834], ["C", 0.8333, 0.5, 0.4834], ["C", 0.0, 0.8333, 0.4834], ["C", 0.0, 0.3333, 0.4834], ["Si", 0.1667, 0.6667, 0.4414], ["Si", 0.3333, 0.0, 0.4414], ["Si", 0.1667, 0.1667, 0.4414], ["Si", 0.3333, 0.5, 0.4414], ["Si", 0.5, 0.8333, 0.4414], ["Si", 0.5, 0.3333, 0.4414], ["Si", 0.6667, 0.6667, 0.4414], ["Si", 0.8333, 0.0, 0.4414], ["Si", 0.6667, 0.1667, 0.4414], ["Si", 0.8333, 0.5, 0.4414], ["Si", 0.0, 0.8333, 0.4414], ["Si", 0.0, 0.3333, 0.4414], ["C", 1.0, 0.5, 0.4276], ["C", 0.1667, 0.8333, 0.4276], ["C", 0.0, 0.0, 0.4276], ["C", 0.1667, 0.3333, 0.4276], ["C", 0.3333, 0.6667, 0.4276], ["C", 0.3333, 0.1667, 0.4276], ["C", 0.5, 0.5, 0.4276], ["C", 0.6667, 0.8333, 0.4276], ["C", 0.5, 1.0, 0.4276], ["C", 0.6667, 0.3333, 0.4276], ["C", 0.8333, 0.6667, 0.4276], ["C", 0.8333, 0.1667, 0.4276], ["Si", 1.0, 0.5, 0.3855], ["Si", 0.1667, 0.8333, 0.3855], ["Si", 0.0, 0.0, 0.3855], ["Si", 0.1667, 0.3333, 0.3855], ["Si", 0.3333, 0.6667, 0.3855], ["Si", 0.3333, 0.1667, 0.3855], ["Si", 0.5, 0.5, 0.3855], ["Si", 0.6667, 0.8333, 0.3855], ["Si", 0.5, 1.0, 0.3855], ["Si", 0.6667, 0.3333, 0.3855], ["Si", 0.8333, 0.6667, 0.3855], ["Si", 0.8333, 0.1667, 0.3855], ["C", 0.1667, 0.6667, 0.3714], ["C", 0.3333, 0.0, 0.3714], ["C", 0.1667, 0.1667, 0.3714], ["C", 0.3333, 0.5, 0.3714], ["C", 0.5, 0.8333, 0.3714], ["C", 0.5, 0.3333, 0.3714], ["C", 0.6667, 0.6667, 0.3714], ["C", 0.8333, 0.0, 0.3714], ["C", 0.6667, 0.1667, 0.3714], ["C", 0.8333, 0.5, 0.3714], ["C", 0.0, 0.8333, 0.3714], ["C", 0.0, 0.3333, 0.3714], ["H", 0.1667, 0.6667, 0.3476], ["H", 0.3333, 0.0, 0.3476], ["H", 0.1667, 0.1667, 0.3476], ["H", 0.3333, 0.5, 0.3476], ["H", 0.5, 0.8333, 0.3476], ["H", 0.5, 0.3333, 0.3476], ["H", 0.6667, 0.6667, 0.3476], ["H", 0.8333, 0.0, 0.3476], ["H", 0.6667, 0.1667, 0.3476], ["H", 0.8333, 0.5, 0.3476], ["H", 0.0, 0.8333, 0.3476], ["H", 0.0, 0.3333, 0.3476], ["Si", 0.9998, 0.5043, 0.9984], ["Si", 0.164, 0.835, 0.0001], ["Si", 0.9976, 0.9993, 0.0007], ["Si", 0.1613, 0.334, 0.9998], ["Si", 0.3317, 0.6664, 0.9998], ["Si", 0.3283, 0.1688, 0.9991], ["Si", 0.4973, 0.5018, 0.0014], ["Si", 0.6655, 0.8357, 0.0012], ["Si", 0.4992, 0.0005, 0.9987], ["Si", 0.6649, 0.3356, 0.9995], ["Si", 0.8273, 0.6658, 0.9998], ["Si", 0.8335, 0.1692, 0.9993], ["C", 0.166, 0.6692, 0.0135], ["C", 0.3327, 0.0025, 0.0127], ["C", 0.1634, 0.1668, 0.0139], ["C", 0.3307, 0.5003, 0.0142], ["C", 0.4986, 0.8352, 0.0136], ["C", 0.4971, 0.3337, 0.0134], ["C", 0.6642, 0.6683, 0.0145], ["C", 0.8327, 0.0015, 0.014], ["C", 0.6644, 0.1675, 0.0129], ["C", 0.8315, 0.5014, 0.0133], ["C", 0.9963, 0.8315, 0.0137], ["C", 0.9972, 0.3366, 0.0136], ["Si", 0.1663, 0.6668, 0.0556], ["Si", 0.3336, 0.0006, 0.0554], ["Si", 0.1662, 0.1667, 0.0558], ["Si", 0.3326, 0.5, 0.056], ["Si", 0.4996, 0.8339, 0.0558], ["Si", 0.4991, 0.3329, 0.0557], ["Si", 0.6663, 0.6669, 0.0563], ["Si", 0.8335, 0.0005, 0.056], ["Si", 0.6661, 0.1667, 0.0554], ["Si", 0.8332, 0.5001, 0.0555], ["Si", 0.9992, 0.8323, 0.0559], ["Si", 0.9993, 0.3341, 0.0555], ["C", 0.1667, 0.5, 0.0699], ["C", 0.3333, 0.8333, 0.0699], ["C", 0.1667, 1.0, 0.0699], ["C", 0.3333, 0.3333, 0.0699], ["C", 0.5, 0.6667, 0.0699], ["C", 0.5, 0.1667, 0.0699], ["C", 0.6667, 0.5, 0.0699], ["C", 0.8333, 0.8333, 0.0699], ["C", 0.6667, 1.0, 0.0699], ["C", 0.8333, 0.3333, 0.0699], ["C", 0.0, 0.6667, 0.0699], ["C", 0.0, 0.1667, 0.0699], ["Si", 0.1667, 0.5, 0.112], ["Si", 0.3333, 0.8333, 0.112], ["Si", 0.1667, 1.0, 0.112], ["Si", 0.3333, 0.3333, 0.112], ["Si", 0.5, 0.6667, 0.112], ["Si", 0.5, 0.1667, 0.112], ["Si", 0.6667, 0.5, 0.112], ["Si", 0.8333, 0.8333, 0.112], ["Si", 0.6667, 1.0, 0.112], ["Si", 0.8333, 0.3333, 0.112], ["Si", 0.0, 0.6667, 0.112], ["Si", 0.0, 0.1667, 0.112], ["C", 0.1667, 0.6667, 0.126], ["C", 0.3333, 0.0, 0.126], ["C", 0.1667, 0.1667, 0.126], ["C", 0.3333, 0.5, 0.126], ["C", 0.5, 0.8333, 0.126], ["C", 0.5, 0.3333, 0.126], ["C", 0.6667, 0.6667, 0.126], ["C", 0.8333, 0.0, 0.126], ["C", 0.6667, 0.1667, 0.126], ["C", 0.8333, 0.5, 0.126], ["C", 0.0, 0.8333, 0.126], ["C", 0.0, 0.3333, 0.126], ["Si", 0.1667, 0.6667, 0.168], ["Si", 0.3333, 0.0, 0.168], ["Si", 0.1667, 0.1667, 0.168], ["Si", 0.3333, 0.5, 0.168], ["Si", 0.5, 0.8333, 0.168], ["Si", 0.5, 0.3333, 0.168], ["Si", 0.6667, 0.6667, 0.168], ["Si", 0.8333, 0.0, 0.168], ["Si", 0.6667, 0.1667, 0.168], ["Si", 0.8333, 0.5, 0.168], ["Si", 0.0, 0.8333, 0.168], ["Si", 0.0, 0.3333, 0.168], ["C", 1.0, 0.5, 0.1819], ["C", 0.1667, 0.8333, 0.1819], ["C", 0.0, 0.0, 0.1819], ["C", 0.1667, 0.3333, 0.1819], ["C", 0.3333, 0.6667, 0.1819], ["C", 0.3333, 0.1667, 0.1819], ["C", 0.5, 0.5, 0.1819], ["C", 0.6667, 0.8333, 0.1819], ["C", 0.5, 1.0, 0.1819], ["C", 0.6667, 0.3333, 0.1819], ["C", 0.8333, 0.6667, 0.1819], ["C", 0.8333, 0.1667, 0.1819], ["Si", 1.0, 0.5, 0.224], ["Si", 0.1667, 0.8333, 0.224], ["Si", 0.0, 0.0, 0.224], ["Si", 0.1667, 0.3333, 0.224], ["Si", 0.3333, 0.6667, 0.224], ["Si", 0.3333, 0.1667, 0.224], ["Si", 0.5, 0.5, 0.224], ["Si", 0.6667, 0.8333, 0.224], ["Si", 0.5, 1.0, 0.224], ["Si", 0.6667, 0.3333, 0.224], ["Si", 0.8333, 0.6667, 0.224], ["Si", 0.8333, 0.1667, 0.224], ["C", 0.1667, 0.6667, 0.238], ["C", 0.3333, 0.0, 0.238], ["C", 0.1667, 0.1667, 0.238], ["C", 0.3333, 0.5, 0.238], ["C", 0.5, 0.8333, 0.238], ["C", 0.5, 0.3333, 0.238], ["C", 0.6667, 0.6667, 0.238], ["C", 0.8333, 0.0, 0.238], ["C", 0.6667, 0.1667, 0.238], ["C", 0.8333, 0.5, 0.238], ["C", 0.0, 0.8333, 0.238], ["C", 0.0, 0.3333, 0.238], ["H", 0.1667, 0.6667, 0.2618], ["H", 0.3333, 0.0, 0.2618], ["H", 0.1667, 0.1667, 0.2618], ["H", 0.3333, 0.5, 0.2618], ["H", 0.5, 0.8333, 0.2618], ["H", 0.5, 0.3333, 0.2618], ["H", 0.6667, 0.6667, 0.2618], ["H", 0.8333, 0.0, 0.2618], ["H", 0.6667, 0.1667, 0.2618], ["H", 0.8333, 0.5, 0.2618], ["H", 0.0, 0.8333, 0.2618], ["H", 0.0, 0.3333, 0.2618], ["O", 0.9998, 0.5206, 0.9623], ["O", 0.3655, 0.4478, 0.697], ["O", 0.5026, 0.5106, 0.9642], ["O", 0.0519, 0.1819, 0.8035], ["O", 0.4511, 0.7365, 0.7024], ["O", 0.8799, 0.1248, 0.7529], ["O", 0.4981, 0.9946, 0.9607], ["Y", 0.329, 0.5818, 0.7436], ["Nb", 0.4409, 0.9371, 0.861], ["O", 0.6543, 0.3051, 0.6461], ["Y", 0.2611, 0.1535, 0.8724], ["Y", 0.9956, 0.564, 0.7376], ["Y", 0.5012, 0.1856, 0.9305], ["O", 0.0002, 0.9843, 0.9641], ["O", 0.5447, 0.8033, 0.7712], ["O", 0.6597, 0.3661, 0.8304], ["O", 0.1526, 0.5356, 0.7081], ["O", 0.653, 0.0986, 0.6966], ["O", 0.3517, 0.1562, 0.6468], ["O", 0.0172, 0.5238, 0.6462], ["O", 0.0163, 0.1883, 0.698], ["Y", 0.2467, 0.7342, 0.6782], ["O", 0.8808, 0.9165, 0.7125], ["Y", 0.2246, 0.9276, 0.7414], ["O", 0.3219, 0.1726, 0.9619], ["O", 0.015, 0.8088, 0.9069], ["O", 0.2623, 0.5192, 0.7957], ["Y", 0.8388, 0.492, 0.9315], ["Y", 0.717, 0.7322, 0.7464], ["O", 0.8356, 0.3996, 0.706], ["Y", 0.7866, 0.0029, 0.6789], ["O", 0.7163, 0.2453, 0.9091], ["O", 0.6255, 0.3515, 0.7681], ["O", 0.8289, 0.1595, 0.9636], ["O", 0.0928, 0.9438, 0.8497], ["O", 0.1587, 0.3433, 0.6454], ["O", 0.3346, 0.6713, 0.9637], ["Y", 0.7692, 0.3111, 0.8625], ["O", 0.6609, 0.8202, 0.6476], ["Nb", 0.2415, 0.3387, 0.807], ["Nb", 0.8808, 0.2136, 0.7956], ["O", 0.1598, 0.8347, 0.6464], ["O", 0.0039, 0.0111, 0.648], ["O", 0.6342, 0.0656, 0.8471], ["O", 0.5028, 0.5393, 0.7507], ["O", 0.4289, 0.2996, 0.9026], ["O", 0.4907, 0.9205, 0.9008], ["O", 0.4295, 0.0956, 0.7561], ["Y", 0.2315, 0.2323, 0.6742], ["O", 0.5047, 0.4916, 0.6452], ["O", 0.7553, 0.7311, 0.7951], ["Y", 0.6822, 0.2187, 0.7411], ["O", 0.6619, 0.3412, 0.9629], ["O", 0.7171, 0.8347, 0.908], ["O", 0.3608, 0.2692, 0.7947], ["Y", 0.9506, 0.9149, 0.8109], ["O", 0.2709, 0.3426, 0.8469], ["Nb", 0.0414, 0.1153, 0.7377], ["Y", 0.3169, 0.3737, 0.9329], ["O", 0.4969, 0.9908, 0.644], ["O", 0.291, 0.9984, 0.9138], ["O", 0.8433, 0.6276, 0.7501], ["O", 0.5273, 0.2755, 0.7011], ["Y", 0.3073, 0.8026, 0.9337], ["O", 0.8239, 0.7229, 0.8539], ["O", 0.1275, 0.1296, 0.9119], ["Y", 0.7028, 0.0191, 0.9307], ["O", 0.5159, 0.7763, 0.8412], ["O", 0.1664, 0.8479, 0.963], ["O", 0.0818, 0.7555, 0.7068], ["O", 0.6635, 0.6464, 0.6951], ["O", 0.4088, 0.0908, 0.8541], ["Y", 0.9826, 0.8346, 0.6769], ["O", 0.7037, 0.5783, 0.9094], ["O", 0.8046, 0.6587, 0.9628], ["O", 0.3558, 0.6565, 0.646], ["Nb", 0.4919, 0.6201, 0.6768], ["O", 0.0552, 0.9757, 0.7647], ["Y", 0.4214, 0.3106, 0.7438], ["Nb", 0.1146, 0.9715, 0.9329], ["O", 0.8352, 0.6589, 0.6468], ["O", 0.2025, 0.7169, 0.7628], ["Nb", 0.5932, 0.9006, 0.8063], ["O", 0.1953, 0.302, 0.7516], ["Y", 0.7099, 0.4725, 0.679], ["Y", 0.7757, 0.5377, 0.7967], ["O", 0.2019, 0.1013, 0.7148], ["O", 0.003, 0.6773, 0.8204], ["Nb", 0.9987, 0.7351, 0.864], ["O", 0.6699, 0.1138, 0.7879], ["O", 0.9302, 0.5441, 0.8809], ["O", 0.6666, 0.8341, 0.9641], ["O", 0.8413, 0.1741, 0.6461], ["Nb", 0.6474, 0.6714, 0.9369], ["Y", 0.6122, 0.6762, 0.8723], ["Y", 0.9926, 0.3639, 0.6776], ["O", 0.4687, 0.5967, 0.9123], ["Nb", 0.503, 0.112, 0.6762], ["O", 0.7975, 0.9992, 0.8123], ["Y", 0.2123, 0.6909, 0.8111], ["Y", 0.5026, 0.1725, 0.8046], ["O", 0.3567, 0.9642, 0.6971], ["O", 0.1606, 0.3352, 0.9644], ["O", 0.9005, 0.3721, 0.7716], ["O", 0.9274, 0.317, 0.8302], ["O", 0.2366, 0.7747, 0.8603], ["O", 0.4113, 0.9129, 0.8118]]}, "definitions": "The barrier for holes is the channel's valence edge less the insulator's, and that for electrons is the insulator's conduction edge less the channel's. By our own rule, the glass's valence edge passes over one filled level for every 20 anions, which in oxides usually puts it 0.2 to 0.7 eV under the highest, and with nitrogen can put it further. Its conduction edge passes over up to as many empty levels that are spread over fewer than ten atoms.", "run_times": ["r²SCAN and HSE06 on the channel's crystal (8 atoms): 8 s on 16 vCPUs (Intel Xeon).", "melt, quench and vibrations of the glass with PET-MAD, 6 runs (101 atoms): 1,978 to 2,831 s each on 4 vCPUs (AMD EPYC).", "r²SCAN relaxation of the glass in the DFT code, 6 runs (101 atoms): 98 to 548 s each on 16 vCPUs (AMD EPYC, Intel Xeon).", "levels of the glass in the DFT code, once with HSE06 and twice with dielectric-dependent PBE0, 6 runs (101 atoms): 215 to 420 s each on 16 vCPUs (AMD EPYC, Intel Xeon).", "melt and quench of the insulator on the channel with PET-MAD, 10 runs (275 atoms): 1,303 to 2,645 s each on 16 vCPUs (AMD EPYC).", "r²SCAN relaxation of the stack in the DFT code, 10 runs (371 atoms): 199 to 334 s each on 16 vCPUs (AMD EPYC, Intel Xeon)."]}